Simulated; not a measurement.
{"material": "amorphous SiO₂/largely crystalline HfO₂ with an oxide layer of 50% Dy and 50% Zr, at 3.6×10¹⁴ cations/cm²", "family": "thinner and thicker dipole layers between amorphous silica and largely crystalline hafnia", "design": {"dopant": "Dy", "codopant": "Zr", "share": 50, "cations": 4}, "added_cations_1e14_per_cm2": {"Dy": 1.81, "Zr": 1.81}, "method": "Learned potentials made this structure. NEP89 quenched the two films, and PET-MAD relaxed them, and then, with every mass set to 25 u, melted the middle of the stack at 5000 K, held it at 3200 K for 4.5 ps, cooled it to 1400 K in 9 ps and then to 100 K, and relaxed it. r²SCAN in our DFT code at 500 eV (PAW, Γ point, dipole correction) then relaxed it for up to 12 steps, towards 0.12 eV/Å. Atoms tagged 0 stayed where the potentials put them, and those tagged 2 moved as one body. The undoped stacks' and crystalline oxides' values were calculated beforehand in our DFT code, with the same PAW files. A threshold shift is the vacuum step of a blank, which is the same stack with a layer of HfO₂, less this stack's. The learned potential is poor for open 4f shells, so it melted Y in place of Dy, and only the DFT relaxation tells the two apart. There Dy is trivalent, with its 4f electrons held in the core, so their levels are left out of the gap. The blank's layer has as many cations as this one. What HSE06 adds to the blank is taken from a blank with eight. No cell was tested for whether bonds still join the silica to the hafnia.", "check_against_measurements": "At this dose the method failed its check. With La, Al and Y, mean shifts from the blank were 0.165 V off, where predicting no shift gives 0.166, though the three came out in the measured order. From the stack with no layer, which wasn't the check's zero, they were 0.05 V off. The measured values were interpolated or scaled from other doses, and the other elements and quantities are unchecked at this one. Measured with Dy alone, in other stacks: about −0.25 V from a 1 nm cap, of which an unknown share reached the interface (Van Elshocht et al., Journal of Vacuum Science and Technology B 27, 209, 2009). No measured shift was compared for Zr.", "limits": "There is no silicon channel, gate metal or fixed charge, and the layer was put at the interface by hand. The potentials have no explicit long-range electrostatics. PET-MAD's energies favour large dipoles more than r²SCAN's do, so it probably exaggerates differences between layers. The slab's free faces can set its gap. The melt's height is fixed by an assumed volume for each oxide, which the added thickness mostly repeats.", "note": "This is one small glass. Its step scatters from glass to glass by 0.6 to 1.2 V, depending on the layer, so only the mean of many is a prediction. A state's shares are as our DFT code divides it among the atoms, and another division would give other shares.", "caution": "Some of these results are doubtful; see the notes after them.", "zero_of_the_shifts": "The blank only adds HfO₂ to HfO₂, which should shift nothing, yet its vacuum step lies 0.21 ± 0.05 V from that of the stack with no layer, for an unknown cause. So the zero of these shifts is unsure by about that much, and those from the blank were mostly more negative than the measured ones. This layer's mean shift is negative from the blank and positive from the stack with no layer, so the calculation doesn't show which way it moves a threshold.", "threshold_shift_of_all_cells_V": {"mean": -0.064, "standard_error": 0.065, "cells": 128, "mean_from_the_stack_with_no_layer": 0.15}, "r2SCAN": {"vacuum_step_hafnia_less_silica_eV": -2.291, "slab_gap_eV": 3.985, "highest_filled_state_shares": {"O": 0.95, "Si": 0.0, "Hf": 0.05, "Zr": 0.0, "Dy": 0.0}, "lowest_empty_state_shares": {"O": 0.4, "Si": 0.0, "Hf": 0.6, "Zr": 0.0, "Dy": 0.0}, "threshold_shift_V": 1.172, "largest_force_left_eV_per_angstrom": 0.371, "dopants": {"Dy": {"effective_coordination_number": 5.25, "oxygen_bond_angstrom": 2.262, "share_of_its_oxygens_on_Si": 0.3, "share_of_its_oxygens_on_Hf": 0.8}, "Zr": {"effective_coordination_number": 3.94, "oxygen_bond_angstrom": 1.967, "share_of_its_oxygens_on_Si": 0.62, "share_of_its_oxygens_on_Hf": 0.25}}, "Si_O_Si_bridges": 42, "oxygens_on_one_Si": 13, "O_O_bonds": 0}, "HSE06_on_that_structure": {"vacuum_step_hafnia_less_silica_eV": -2.433, "slab_gap_eV": 5.04}, "structure_from_the_learned_potentials": {"cell_angstrom": [10.5, 10.5, 28.0], "elements": "O O O O Si O O Si O O O Si O O Si O O Si O O O O O O O O O O Si O Si O Si O O Si O Si O O O O Si O Si O O Si O O Si Si Si O O Si O O O O O Si Si O Si Si O Si Si Si O O O O O O O O O O O Hf Hf O Hf Hf O O O O O O O O O O O O O Hf O Hf O Hf O O O Hf O O O O Hf O O O O O Hf O Hf O Hf Hf Hf Hf Hf Hf Hf Hf O O O Hf Hf O O Hf O O O Hf O Hf O O Zr O O Zr O O Dy Dy O", "tags": "10111101010011110011001101001001100010001001010101010111000000010100100111211111222121211122212122222212121112221111221211211111212212222222111211111111111", "positions_angstrom": [[1.476, 1.697, 10.188], [8.316, 8.392, 5.509], [3.015, 3.509, 11.403], [9.985, 9.202, 17.114], [3.682, 0.123, 13.542], [7.93, 4.086, 12.82], [6.318, 6.711, 5.33], [2.868, 1.945, 11.059], [1.421, 1.264, 5.584], [5.997, 10.39, 10.766], [6.534, 1.057, 6.009], [5.37, 5.598, 6.022], [3.738, 9.513, 10.136], [4.146, 5.307, 9.791], [8.99, 0.006, 17.736], [10.458, 10.497, 14.132], [9.181, 1.003, 5.65], [1.27, 0.757, 8.881], [4.921, 1.542, 16.829], [7.562, 9.926, 12.91], [0.269, 9.429, 5.785], [5.67, 9.144, 5.817], [10.061, 1.236, 17.053], [3.088, 7.54, 8.723], [2.613, 5.385, 7.625], [5.645, 4.09, 11.362], [7.86, 4.992, 8.186], [8.038, 2.604, 7.367], [4.148, 4.685, 11.284], [3.978, 0.631, 5.785], [2.709, 4.539, 6.241], [9.565, 6.485, 9.695], [2.45, 8.6, 9.767], [3.137, 3.019, 6.538], [5.168, 0.045, 8.082], [8.206, 8.943, 8.409], [8.174, 8.672, 9.996], [0.126, 0.5, 6.168], [1.202, 4.577, 5.648], [2.591, 0.856, 7.954], [2.849, 1.085, 12.471], [9.595, 8.329, 7.83], [6.825, 8.054, 6.091], [7.008, 6.838, 17.904], [2.78, 1.459, 6.453], [4.14, 1.56, 10.121], [8.992, 4.563, 5.847], [6.53, 3.393, 12.502], [10.44, 6.802, 5.856], [6.954, 1.893, 12.064], [10.389, 5.257, 6.329], [8.975, 7.478, 10.823], [3.793, 6.082, 8.466], [9.847, 8.286, 11.924], [9.17, 4.116, 10.437], [6.475, 0.373, 12.242], [3.939, 5.173, 5.353], [8.042, 10.459, 7.843], [7.034, 8.044, 7.72], [0.086, 0.824, 7.78], [4.993, 6.322, 7.422], [9.786, 8.22, 6.215], [7.77, 4.099, 6.836], [8.187, 6.351, 11.725], [9.235, 4.966, 9.056], [4.793, 0.125, 9.686], [6.305, 4.276, 6.178], [5.329, 0.082, 6.459], [8.999, 4.913, 11.932], [7.97, 1.132, 6.732], [10.423, 5.112, 7.964], [1.292, 9.671, 9.334], [2.028, 0.075, 18.789], [9.908, 3.466, 18.786], [5.768, 7.074, 22.616], [9.88, 7.19, 18.953], [2.231, 8.795, 16.996], [2.244, 3.604, 15.118], [4.915, 0.045, 18.909], [7.732, 9.334, 17.787], [8.53, 1.822, 20.854], [1.81, 8.819, 22.242], [4.397, 0.07, 21.143], [7.839, 1.247, 17.994], [9.644, 3.572, 21.143], [3.034, 3.821, 16.894], [5.808, 5.317, 20.66], [4.669, 7.038, 19.01], [6.595, 3.557, 16.663], [9.7, 5.646, 16.898], [8.21, 7.068, 22.668], [2.958, 0.07, 22.667], [3.281, 5.32, 20.854], [3.651, 9.076, 13.187], [0.517, 7.072, 22.614], [3.132, 0.409, 15.048], [5.768, 3.57, 22.618], [0.56, 8.818, 20.657], [2.958, 3.57, 22.67], [1.81, 5.32, 22.242], [8.209, 0.069, 22.666], [7.062, 8.819, 22.243], [8.752, 7.799, 15.106], [1.81, 1.818, 22.242], [1.924, 7.049, 18.86], [0.558, 5.32, 20.656], [9.895, 0.032, 19.128], [0.892, 8.849, 18.582], [1.86, 3.722, 18.566], [3.281, 1.821, 20.854], [8.532, 8.819, 20.853], [8.53, 5.321, 20.852], [6.092, 2.136, 15.25], [2.247, 1.784, 17.028], [4.6, 3.514, 18.908], [5.634, 3.386, 13.849], [8.209, 3.571, 22.67], [5.808, 1.812, 20.66], [3.31, 7.082, 17.406], [0.558, 1.811, 20.658], [0.536, 5.389, 18.453], [7.234, 3.671, 18.954], [7.061, 1.818, 22.244], [5.96, 8.672, 18.516], [3.43, 0.014, 17.172], [5.962, 5.113, 18.43], [8.77, 7.463, 17.023], [6.027, 2.036, 18.566], [4.395, 3.571, 21.146], [8.653, 2.982, 16.933], [2.958, 7.07, 22.668], [5.809, 8.818, 20.66], [1.9, 5.582, 16.846], [9.647, 0.071, 21.141], [7.061, 5.32, 22.244], [3.281, 8.82, 20.853], [0.518, 3.572, 22.612], [4.396, 7.072, 21.143], [5.768, 0.071, 22.616], [0.517, 0.07, 22.614], [4.454, 5.355, 16.979], [0.888, 1.877, 18.586], [7.923, 1.728, 15.408], [9.646, 7.071, 21.141], [1.929, 7.79, 11.045], [3.839, 5.801, 12.384], [2.709, 7.382, 12.791], [1.585, 7.012, 14.274], [10.345, 5.0, 12.778], [9.238, 9.116, 13.614], [4.703, 8.734, 16.998], [5.293, 0.572, 13.478], [0.561, 5.18, 14.805], [0.937, 1.634, 15.105], [10.08, 3.342, 15.624]]}, "structure_after_r2SCAN": {"cell_angstrom": [10.5, 10.5, 28.0], "elements": "O O O O Si O O Si O O O Si O O Si O O Si O O O O O O O O O O Si O Si O Si O O Si O Si O O O O Si O Si O O Si O O Si Si Si O O Si O O O O O Si Si O Si Si O Si Si Si O O O O O O O O O O O Hf Hf O Hf Hf O O O O O O O O O O O O O Hf O Hf O Hf O O O Hf O O O O Hf O O O O O Hf O Hf O Hf Hf Hf Hf Hf Hf Hf Hf O O O Hf Hf O O Hf O O O Hf O Hf O O Zr O O Zr O O Dy Dy O", "tags": "10111101010011110011001101001001100010001001010101010111000000010100100111211111222121211122212122222212121112221111221211211111212212222222111211111111111", "positions_angstrom": [[1.468, 1.793, 10.116], [8.316, 8.392, 5.509], [3.142, 3.48, 11.418], [9.556, 9.051, 16.785], [3.569, 0.037, 13.365], [8.01, 4.065, 12.805], [6.318, 6.711, 5.33], [2.869, 1.955, 10.979], [1.421, 1.264, 5.584], [6.029, 10.426, 10.705], [6.534, 1.057, 6.009], [5.37, 5.598, 6.022], [3.77, 9.501, 10.16], [4.216, 5.216, 9.716], [8.549, -0.135, 17.387], [10.346, 10.226, 14.027], [9.181, 1.003, 5.65], [1.27, 0.757, 8.881], [4.472, 1.588, 16.574], [7.376, 9.762, 12.912], [0.269, 9.429, 5.785], [5.67, 9.144, 5.817], [9.655, 1.096, 16.71], [3.071, 7.509, 8.811], [2.613, 5.385, 7.625], [5.812, 4.028, 11.191], [7.86, 4.992, 8.186], [8.038, 2.604, 7.367], [4.302, 4.619, 11.2], [3.978, 0.631, 5.785], [2.709, 4.539, 6.241], [9.571, 6.474, 9.697], [2.466, 8.593, 9.851], [3.137, 3.019, 6.538], [5.168, 0.045, 8.082], [8.206, 8.943, 8.409], [8.159, 8.683, 9.991], [0.126, 0.5, 6.168], [1.202, 4.577, 5.648], [2.591, 0.856, 7.954], [2.741, 0.971, 12.289], [9.595, 8.329, 7.83], [6.825, 8.054, 6.091], [6.58, 6.681, 17.515], [2.78, 1.459, 6.453], [4.148, 1.561, 10.068], [8.992, 4.563, 5.847], [6.62, 3.364, 12.417], [10.44, 6.802, 5.856], [7.038, 1.829, 12.11], [10.389, 5.257, 6.329], [8.918, 7.459, 10.783], [3.793, 6.082, 8.466], [9.835, 8.204, 11.879], [9.157, 4.101, 10.419], [6.442, 0.341, 12.212], [3.939, 5.173, 5.353], [8.042, 10.459, 7.843], [7.034, 8.044, 7.72], [0.086, 0.824, 7.78], [4.993, 6.322, 7.422], [9.786, 8.22, 6.215], [7.77, 4.099, 6.836], [8.071, 6.337, 11.64], [9.235, 4.966, 9.056], [4.796, 0.12, 9.665], [6.305, 4.276, 6.178], [5.329, 0.082, 6.459], [8.979, 4.957, 11.862], [7.97, 1.132, 6.732], [10.423, 5.112, 7.964], [1.32, 9.692, 9.422], [1.62, -0.08, 18.555], [9.455, 3.27, 18.473], [5.307, 6.912, 22.284], [9.441, 7.026, 18.623], [1.808, 8.777, 16.659], [2.007, 3.428, 14.886], [4.493, -0.14, 18.556], [7.301, 9.172, 17.415], [8.07, 1.661, 20.521], [1.35, 8.658, 21.91], [3.936, -0.091, 20.811], [7.434, 1.126, 17.658], [9.184, 3.411, 20.81], [2.718, 3.56, 16.742], [5.348, 5.156, 20.328], [4.23, 6.873, 18.622], [6.308, 3.514, 16.455], [9.232, 5.33, 16.686], [7.749, 6.907, 22.336], [2.498, -0.092, 22.334], [2.821, 5.159, 20.522], [3.695, 8.971, 13.08], [0.057, 6.911, 22.282], [2.911, 0.294, 14.805], [5.307, 3.408, 22.285], [0.1, 8.657, 20.325], [2.498, 3.408, 22.338], [1.349, 5.158, 21.91], [7.749, -0.092, 22.334], [6.602, 8.658, 21.911], [8.758, 7.39, 14.855], [1.35, 1.656, 21.91], [1.467, 6.918, 18.35], [0.098, 5.159, 20.324], [9.445, -0.114, 18.79], [0.496, 8.716, 18.244], [1.432, 3.466, 18.372], [2.821, 1.66, 20.521], [8.072, 8.658, 20.521], [8.069, 5.16, 20.52], [5.73, 2.137, 15.03], [1.823, 1.579, 16.748], [4.138, 3.382, 18.573], [5.566, 3.467, 13.638], [7.748, 3.41, 22.338], [5.348, 1.65, 20.328], [2.782, 6.918, 16.739], [0.097, 1.65, 20.326], [0.13, 5.166, 18.19], [6.724, 3.56, 18.818], [6.6, 1.657, 21.912], [5.482, 8.468, 18.139], [3.074, -0.123, 16.924], [5.501, 5.01, 18.099], [8.397, 7.247, 16.787], [5.686, 1.955, 18.294], [3.935, 3.41, 20.814], [8.369, 2.919, 16.574], [2.498, 6.908, 22.335], [5.349, 8.656, 20.328], [1.467, 5.222, 16.662], [9.186, -0.09, 20.809], [6.601, 5.158, 21.912], [2.821, 8.659, 20.521], [0.058, 3.41, 22.28], [3.936, 6.91, 20.811], [5.308, -0.09, 22.284], [0.057, -0.091, 22.282], [4.038, 5.178, 16.627], [0.453, 1.665, 18.29], [7.542, 1.656, 15.119], [9.186, 6.909, 20.809], [2.0, 7.784, 11.17], [4.059, 5.806, 12.267], [2.846, 7.225, 12.855], [2.126, 6.752, 14.674], [10.36, 5.224, 12.622], [9.078, 8.913, 13.547], [4.295, 8.586, 16.584], [5.149, 0.601, 13.324], [0.372, 5.032, 14.708], [0.698, 1.517, 14.819], [9.8, 3.205, 15.219]]}, "notes_on_the_results": {"known_limit": "Where our DFT code holds a lanthanide's 4f shell in the core, it uses pslibrary's PAW files with an added f projector. That projector was set by agreement with VASP, so a repeat in VASP isn't wholly independent. "}, "run_times": ["melt and quench of 2 cells with the learned potential PET-MAD, 64 runs (155 atoms): 1,913 to 5,503 s each on 4 vCPUs (AMD EPYC, Intel Xeon).", "r²SCAN relaxation in our DFT code, 128 runs (155 atoms): 96 to 713 s each on 16 vCPUs (AMD EPYC, Intel Xeon).", "HSE06 single point in our DFT code, 4 runs (155 atoms): 552 to 812 s each on 16 vCPUs (AMD EPYC)."]}